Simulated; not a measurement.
{"formula": "Y2TiIr3Si4", "space_group": "P-4m2", "property": "plasma frequency and Fermi velocity", "method": {"name": "r²SCAN", "program": "The DFT code and BoltzTraP2 26.3.1", "known_error": "In our tests on 28 metals, its plasma frequencies missed the measured ones by 13% in the median and were mostly too high, most of all in the magnets Fe and FeSn, at 1.7 and 2.6 times the measured."}, "notes": ["BoltzTraP2 interpolated the bands from 288 irreducible k-points. The sums over the Fermi surface are at 300 K, without spin–orbit coupling. The plasma frequency is Drude's, unscreened. All electrons are taken to have one mean free path λ, which isn't calculated. Correlations that make electrons heavier are left out."], "structure": {"cell": {"a": 4.044, "c": 10.432}, "sites": [["Y", "2g", 0, 0.5, 0.2549], ["Ti", "1a", 0, 0, 0], ["Ir", "1b", 0.5, 0.5, 0], ["Ir", "2g", 0, 0.5, 0.6236], ["Si", "1c", 0.5, 0.5, 0.5], ["Si", "1d", 0, 0, 0.5], ["Si", "2g", 0, 0.5, 0.8535]], "relaxed_in": "r²SCAN", "starting_structure": "a calculated one from the Alexandria database"}, "values": {"plasma_frequency_eV": 3.95, "rms_fermi_velocity_1e5_m_per_s": 3.98, "resistivity_times_mean_free_path_1e-16_ohm_m2": 13.7, "lowest_plasma_frequency_eV": 2.49, "highest_plasma_frequency_eV": 4.5, "resistivity_times_mean_free_path_along_best_axis_1e-16_ohm_m2": 11.2, "resistivity_times_mean_free_path_along_worst_axis_1e-16_ohm_m2": 24.7}, "ground_state": {"method": "r²SCAN", "program": "dft", "energy_above_hull_meV_per_atom": 69, "magnetic_order": "none"}, "notes_on_the_results": {"notes": ["The plasma frequency is 4.50 eV in the ab plane and 2.49 along c, with a root mean square of 3.95. On their own k-mesh, these sums have 0.64 states per eV and atom at the Fermi level.", "The resistivity times λ is 11.2 × 10⁻¹⁶ Ω m² in the ab plane and 24.7 along c, with a harmonic mean of 13.7."]}, "run_times": {"this_property": ["r²SCAN single point with band energies (10 atoms, 256 k-points, bands at 50 k-points): 23 s on 4 vCPUs (AMD EPYC).", "r²SCAN single point with band energies, 4 runs (10 atoms, 256 k-points): from 11 s (bands at 135 k-points) to 17 s (bands at 320 k-points) on 16 vCPUs (AMD EPYC), summing to 57 s.", "BoltzTraP2, band interpolation and Boltzmann transport, 3 runs (10 atoms, 7 bands): from 3 s (50 irreducible k-points) to 5 s (288 irreducible k-points) on 4 vCPUs (AMD EPYC), summing to 12 s.", "Together these used 18 vCPU-minutes."]}}